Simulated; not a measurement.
{"formula": "CsIn(HPO4)2", "space_group": "P-1", "property": "effective masses", "method": {"name": "r²SCAN without spin–orbit coupling or phonons, as the bare bands' conductivity masses, averaged over each edge's carriers at 300 K", "program": "The DFT code and BoltzTraP2 26.3.1", "known_error": "We have no test on bands as narrow as its holes', whose masses depend strongly on the functional, and whose real carriers often hop as small polarons, while in our tests the electrons' masses of 12 semiconductors were 8% off HSE06's."}, "notes": ["A carrier's mass is the harmonic mean over directions.", "The distance to the next band is the least at one k-point, among the states within 0.1 eV of the edge.", "A density-of-states mass gives the effective density of states at 300 K, and can lie under the conductivity mass where a band isn't parabolic.", "Values are capped at 50 mₑ. A heavier mass is only rough, and the interpolation's noise can make it far too light.", "Coordinates of k are in the reciprocal axes of the conventional cell.", "The remaining notes are on the crystal's structure and ground state.", "The gap in r²SCAN is typically 20 to 30% too narrow, by our tests."], "structure": {"cell": {"a": 7.411, "b": 9.13, "c": 9.836, "alpha": 65.46, "beta": 70.35, "gamma": 69.65}, "sites": [["Cs", "1a", 0, 0, 0], ["Cs", "2i", 0.1313, 0.1674, 0.5301], ["In", "1h", 0.5, 0.5, 0.5], ["In", "2i", 0.2982, 0.2834, 0.0501], ["H", "2i", 0.1155, 0.7299, 0.7438], ["H", "2i", 0.2292, 0.5443, 0.2814], ["H", "2i", 0.4339, 0.958, 0.7728], ["P", "2i", 0.0453, 0.4479, 0.7752], ["P", "2i", 0.409, 0.8796, 0.2331], ["P", "2i", 0.4092, 0.6546, 0.7833], ["O", "2i", 0.0559, 0.3772, 0.2144], ["O", "2i", 0.0974, 0.3195, 0.9238], ["O", "2i", 0.1034, 0.6194, 0.2549], ["O", "2i", 0.223, 0.7843, 0.7192], ["O", "2i", 0.2183, 0.4593, 0.6373], ["O", "2i", 0.2453, 0.0418, 0.2113], ["O", "2i", 0.3361, 0.5271, 0.9306], ["O", "2i", 0.3466, 0.748, 0.3854], ["O", "2i", 0.4039, 0.0784, 0.7574], ["O", "2i", 0.4471, 0.419, 0.3399], ["O", "2i", 0.4616, 0.8209, 0.0978], ["O", "2i", 0.4923, 0.2367, 0.1946]], "relaxed_in": "r²SCAN", "starting_structure": "a calculated one from the Open Quantum Materials Database"}, "values": {"electron_mass_mₑ": 0.52, "electron_masses_by_direction_mₑ": {"at 19° from the normal to the ac plane": 0.47, "at 18° from [1−1−1]": 0.51, "at 13° from a": 0.6}, "electron_density_of_states_mass_mₑ": 0.52, "effective_density_of_conduction_states_at_300_K_per_cm3": 9.3e+18, "conduction_bottom_at": "Γ", "distance_to_the_next_conduction_band_eV": 1.5, "hole_mass_mₑ": 18, "hole_masses_by_direction_mₑ": {"at 6° from b": 7.5, "at 14° from [1−11]": 45, "at 20° from [10−1]": "over 50"}, "hole_density_of_states_mass_mₑ": 13, "effective_density_of_valence_states_at_300_K_per_cm3": 1.2e+21, "valence_top_at": "zone-boundary point k = (0, 0, 0.5)", "distance_to_the_next_valence_band_eV": 0.0}, "ground_state": {"method": "r²SCAN", "program": "dft", "energy_above_hull_meV_per_atom": 0, "magnetic_order": "none"}, "notes_on_the_results": {"notes": ["Holes, whose edge lies at the zone-boundary point k = (0, 0, 0.5): 7.47 mₑ at 6° from b, 45.3 at 14° from [1−11] and 75 at 20° from [10−1], with a harmonic mean of 17.7. Their density-of-states mass, with all bands and valleys, is 13.0 mₑ. At the edge's own wavevector, the next band lies 0.05 eV lower. Among the states within 0.1 eV of the edge, that vertical distance falls to zero."]}, "run_times": {"this_property": ["r²SCAN single point with band energies, 5 runs (42 atoms, 3×3×3 k-mesh): from 24 s (bands at 51 k-points) to 89 s (bands at 246 k-points) on 16 vCPUs (AMD EPYC), summing to 4.7 min.", "BoltzTraP2, band interpolation and Boltzmann transport (42 atoms, 9 bands, 528 irreducible k-points): 7 s on 4 vCPUs (AMD EPYC).", "Together these used 75 vCPU-minutes."]}}